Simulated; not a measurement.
{"formula": "I2O5", "space_group": "P2_1/c", "property": "orbital make-up of the electronic states", "method": {"name": "r²SCAN, with Löwdin's projections of the states", "program": "our DFT code", "known_error": "In our tests on 61 crystals, our DFT code and VASP agreed within 0.05 eV on a centre and 1 point on a share nine times in ten, but another choice of orbitals often changes a share by 10 to 60% of itself, and typically moves a centre by 0.1 eV, or by 0.3 for an early metal's d and 0.7 for a metal's p."}, "notes": ["Our DFT code projects the states on free atoms' orbitals, made orthogonal by Löwdin's method, and our own script averages over energy, so counts and shares are approximate.", "A shell's centre is the mean energy of the middle 80% of its filled states, over all its element's atoms, and its marks are the means around their 10% and 90% points. Its count includes its share of the bonds, so a formally empty shell has one too.", "What a shell has below the lowest energy that is counted, as in the 2s bands of N, O and F, is left out, so its count can be short.", "Energies are from the valence-band top, and states are counted down to −12 eV. A shell may have gaps between its marks, so its centre is a mean and needn't be a level. Weight in a distant band can pull a mark far out, and the centre too.", "The shares of the highest filled and the lowest empty state are means over any states that are degenerate with them. Those within 0.3 eV can differ, since a flatter band nearby can outweigh that state.", "The rest of the states lies in shells that aren't named, such as most elements' outer s, or in no orbital, as between the atoms.", "These states are calculated without spin–orbit coupling, which would split I 5p.", "The remaining notes are on the crystal's structure and ground state.", "The gap in r²SCAN is typically 20 to 30% too narrow, by our tests."], "values": {"filled_shells": {"I 5p": {"electrons_per_atom": 2.2, "centre_eV": -4.96, "lower_mark_eV": -7.9, "upper_mark_eV": -1.8}, "O 2p": {"electrons_per_atom": 4.9, "centre_eV": -2.17, "lower_mark_eV": -5.8, "upper_mark_eV": -0.5}}, "shares_within_0.3_eV_of_the_valence_band_top_percent": {"O 2p": 82, "I 5p": 8, "the rest": 10}, "shares_within_0.3_eV_of_the_conduction_band_bottom_percent": {"I 5p": 60, "O 2p": 23, "the rest": 18}, "shares_of_the_highest_filled_state_percent": {"O 2p": 79, "I 5p": 10, "the rest": 11}, "shares_of_the_lowest_empty_state_percent": {"I 5p": 62, "O 2p": 20, "the rest": 18}}, "structure": {"cell": {"a": 11.034, "b": 5.068, "c": 8.237, "beta": 107.25}, "sites": [["I", "4e", 0.126, 0.1188, 0.2157], ["I", "4e", 0.3739, 0.6783, 0.1589], ["O", "4e", 0.0145, 0.6544, 0.6545], ["O", "4e", 0.1958, 0.0367, 0.4341], ["O", "4e", 0.2497, 0.5305, 0.6209], ["O", "4e", 0.3095, 0.0066, 0.7968], ["O", "4e", 0.4897, 0.6429, 0.8339]], "relaxed_in": "r²SCAN", "starting_structure": "a calculated one from the Materials Project"}, "ground_state": {"method": "r²SCAN", "program": "our DFT code", "energy_above_hull_meV_per_atom": 0, "magnetic_order": "none"}, "run_times": {"this_property": ["Our DFT code, r²SCAN single point with density of states (28 atoms, 60 k-points, 462-point k-mesh for the density of states): 66 s on 16 vCPUs (AMD EPYC)."]}}